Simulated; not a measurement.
{"reaction": "Ru(acac)2(CO)2 → Ru(acac)2(CO) + CO", "what": "Loss of CO from bis(acetylacetonato)dicarbonylruthenium as a neutral molecule, in the gas", "ligands": {"acac": "acetylacetonato", "CO": "carbonyl"}, "about": "Each species is calculated as one uncharged molecule in vacuum, in its lowest form found, whatever its form in a real solid, liquid or vapour. Molecules are chosen to fill series, and some have never been made.", "series": ["Loss of CO from Ru(CO)2Z2 as a neutral molecule, in the gas"], "method": {"program": "The DFT code, in Gaussian basis sets, with all electrons and scalar relativity (X2C).", "structures": "Shapes, conformers and spins were searched with the learned potential OrbMol-v2. The lowest few of each spin were then relaxed in PBE0-D3(BJ), which also gave the harmonic vibrations. That used x2c-TZVPPall on C and H, and the energies' basis on other atoms.", "energies": "Single points on those structures, each with a search for lower electronic states, in x2c-TZVPPall (quadruple zeta from K on) with added diffuse functions, and with no counterpoise correction. Open shells are unrestricted, and so is a singlet where that lowers it. Each species has the spin that is lowest in ωB97M-V, which is the main method. ωB97M(2) is a double hybrid. Its second-order term can fail badly for a partly filled d shell, above all in the first row.", "CCSD(T)": "On restricted Hartree–Fock orbitals, in x2c-TZVPPall, plus MP2's change on going to x2c-QZVPPall with added diffuse functions. Hf to Hg instead have cc-pwCVTZ-PP and cc-pwCVQZ-PP, with core potentials. The valence is correlated, with any shells just under it, and the rest is frozen. It isn't extrapolated to a complete basis.", "thermal_terms": "An ideal gas at 1 bar, of rigid rotors with PBE0-D3(BJ)'s unscaled harmonic vibrations. The entropy of modes under about 100 cm⁻¹ is damped by Grimme's formula. Only one conformer counts, so entropies and free energies of floppy molecules are rough. All the methods share these terms, and the spin–orbit shift.", "charges_and_bond_orders": "Intrinsic charges and spin populations come from the DFT code's own form of intrinsic atomic orbitals, and bond orders are Wiberg–Mayer indices in similar orbitals.", "spin_orbit_coupling": "Its shift is that of self-consistent two-component PBE0, in a triple-zeta basis with spin–orbit core potentials on heavy atoms. A light degenerate radical has its first-order lowering instead, and a free F, Cl or Br atom has its hydride's shift plus that lowering (an atom's from the DFT code's built-in PBE atom)."}, "check_against_measurements": "On 25 measured binding enthalpies of neutral ligands (mostly CO on transition metals, and amines and ethers on group 13), ωB97M-V is off by a mean of 13 kJ/mol (12%), and misses the marks that were set beforehand. Its changes between like molecules are 52% off, and 23 of the 27 clear ones have the right sign. The other methods' mean errors are PBE0-D3(BJ) 14% (a miss), r²SCAN-D4 17% (a miss), ωB97M(2) 27% (a miss), CCSD(T) 9.9% on 18. CCSD(T)'s leaves out 2 cases with a free Cu atom or opposed spins, withheld by a rule made after this check showed that such values can be far off.", "check_of_the_search": "Of 139 random reactions that were searched again, with 2.5 times the effort and other random starts, 0 of 263 species and 2 of 32 saddles came out over 4 kJ/mol lower. The largest fall in a barrier was 41 kJ/mol (13%). The reaction enthalpies moved by a mean of 0.1 kJ/mol (0.04%). That leaves out 1 whose repeat hadn't ended.", "products_less_reactants": {"enthalpy_at_298_K_kJ_per_mol": {"ωB97M-V": 156.5, "PBE0-D3(BJ)": 173.6, "r²SCAN-D4": 197.9, "ωB97M(2)": 173.2, "CCSD(T)": 166.6}, "agreement": "The 5 values agree on its sign. They span 41 kJ/mol, or 26% of ωB97M-V's.", "its_parts_kJ_per_mol": {"ωB97M-V electronic energy": 164.5, "spin–orbit shift": -0.3, "PBE0-D3(BJ) zero-point energy": -10.8, "heating to 298 K": 3.1}, "PBE0-D3(BJ)_entropy_at_298_K_J_per_mol_K": 155, "ωB97M-V_Gibbs_energy_at_1_bar_kJ_per_mol": {"298 K": 110, "500 K": 78, "700 K": 46}, "D3(BJ)_dispersion's_part_of_PBE0's_value_kJ_per_mol": 8.5}, "the_broken_bond_in_PBE0-D3(BJ)": {"ligand": "CO", "distances_Å": {"Ru–C": 1.863}, "bond_order": 1.06, "relaxed_force_constant_N_per_m": 314, "ligand's_intrinsic_charge_e": 0.0, "ligand's_Bader_charge_e": -0.11, "electronic_energy_to_part_the_unrelaxed_fragments_kJ_per_mol": 228, "their_relaxation_afterwards_kJ_per_mol": {"the rest": -45, "the ligand": -1}}, "ceilings_on_the_rate": {"method": "A rough ceiling, as no path was searched: the equilibrium constant, times the rate at which the two products would rejoin if every collision of hard spheres 5 Å across did so, and at most kT/h. A barrier to rejoining, a change of spin or the need to line up makes the real rate lower, perhaps by powers of ten. It's the forward rate alone, in the high-pressure limit, so a small molecule at a reactor's pressure can be far slower, and a surface far faster. The rates aren't checked against measurements, and an error of 10 kJ/mol changes one 8-fold at 300 °C. The methods share their entropies, whose error can be tenfold too, and isn't in the spread.", "200 °C": {"log10_of_the_rate_per_s": {"ωB97M-V": 0.8, "PBE0-D3(BJ)": -1.1, "r²SCAN-D4": -3.8, "ωB97M(2)": -1.0, "CCSD(T)": -0.3}, "spread_across_methods_in_powers_of_ten": 4.6, "in_ωB97M-V": {"set_by": "the products' parting", "ΔH_kJ_per_mol": 156, "log10_of_the_prefactor_of_exp(−ΔH/RT)_per_s": 18.0}}, "300 °C": {"log10_of_the_rate_per_s": {"ωB97M-V": 3.8, "PBE0-D3(BJ)": 2.3, "r²SCAN-D4": 0.0, "ωB97M(2)": 2.3, "CCSD(T)": 2.9}, "spread_across_methods_in_powers_of_ten": 3.8, "in_ωB97M-V": {"set_by": "the products' parting", "ΔH_kJ_per_mol": 155, "log10_of_the_prefactor_of_exp(−ΔH/RT)_per_s": 17.9}}, "400 °C": {"log10_of_the_rate_per_s": {"ωB97M-V": 5.9, "PBE0-D3(BJ)": 4.6, "r²SCAN-D4": 2.7, "ωB97M(2)": 4.6, "CCSD(T)": 5.1}, "spread_across_methods_in_powers_of_ten": 3.2, "in_ωB97M-V": {"set_by": "the products' parting", "ΔH_kJ_per_mol": 154, "log10_of_the_prefactor_of_exp(−ΔH/RT)_per_s": 17.9}}}, "species": [{"species": "Ru(acac)2(CO)2", "name": "bis(acetylacetonato)dicarbonylruthenium", "formula": "C12H14O6Ru", "spin": "singlet", "spins_tried": ["singlet", "triplet", "quintet"], "starts_relaxed": {"by the learned potential": 46, "by DFT, until clearly higher": 5}, "in_PBE0-D3(BJ)": {"bonds_to_the_centre": [{"ligand": "acac", "count": 2, "binds": "by 2 of its 2 possible donor atoms", "distances_Å": {"Ru–O": [2.045, 2.058]}, "sum_of_those_bonds'_orders": 0.73, "ligand's_intrinsic_charge_e": -0.46}, {"ligand": "CO", "count": 2, "distances_Å": {"Ru–C": 1.863}, "bond_order": 1.06, "relaxed_force_constant_N_per_m": 314, "ligand's_intrinsic_charge_e": 0.0}], "angles_degrees": {"C–Ru–C": [90], "C–Ru–O": [91, 93, 176], "O–Ru–O": [84, 91, 174]}, "centre's_charge_e": {"intrinsic": 0.92, "Bader": 1.4}, "dipole_moment_D": 3.62, "highest_filled_level_eV": -6.32, "orbital_gap_eV": 5.09, "zero_point_energy_kJ_per_mol": 644.0, "entropy_at_298_K_J_per_mol_K": 625, "strongest_harmonic_infrared_bands_[cm⁻¹,km/mol]": [[1575, 663], [1644, 716], [1660, 353], [2091, 868], [2153, 812]], "atoms_Å": "Ru 0.000 0.000 0.000; C 3.088 -3.018 -0.146; C 2.350 -1.781 0.269; O 1.302 -1.544 -0.397; C 2.852 -1.009 1.319; C 2.307 0.179 1.815; C 2.997 0.870 2.953; O 1.265 0.771 1.410; H 3.410 -2.909 -1.183; H 2.404 -3.868 -0.110; H 3.953 -3.218 0.481; H 3.757 -1.360 1.792; H 2.311 0.928 3.800; H 3.906 0.357 3.260; H 3.237 1.894 2.662; C -2.576 -2.622 -2.225; C -1.863 -2.018 -1.052; O -1.218 -0.965 -1.329; C -1.968 -2.643 0.194; C -1.372 -2.227 1.387; C -1.613 -3.017 2.638; O -0.623 -1.220 1.536; H -3.169 -3.491 -1.947; H -3.221 -1.870 -2.683; H -1.837 -2.913 -2.974; H -2.574 -3.535 0.237; H -0.651 -3.319 3.058; H -2.098 -2.376 3.376; H -2.228 -3.898 2.464; C 0.692 1.077 -1.353; O 1.113 1.734 -2.183; C -1.277 1.304 0.374; O -2.056 2.101 0.607"}}, {"species": "Ru(acac)2(CO)", "name": "bis(acetylacetonato)(carbonyl)ruthenium", "formula": "C11H14O5Ru", "spin": "singlet", "spins_tried": ["singlet", "triplet", "quintet"], "starts_relaxed": {"by the learned potential": 62, "by DFT, until clearly higher": 7}, "in_PBE0-D3(BJ)": {"bonds_to_the_centre": [{"ligand": "acac", "count": 2, "binds": "by 2 of its 2 possible donor atoms", "distances_Å": {"Ru–O": [2.025, 2.026]}, "sum_of_those_bonds'_orders": 0.82, "ligand's_intrinsic_charge_e": -0.45}, {"ligand": "CO", "count": 1, "distances_Å": {"Ru–C": 1.764}, "bond_order": 1.5, "relaxed_force_constant_N_per_m": 475, "ligand's_intrinsic_charge_e": -0.01}], "angles_degrees": {"C–Ru–O": [96], "O–Ru–O": [87, 92, 168, 169]}, "centre's_charge_e": {"intrinsic": 0.91, "Bader": 1.31}, "dipole_moment_D": 2.14, "highest_filled_level_eV": -5.88, "orbital_gap_eV": 4.59, "zero_point_energy_kJ_per_mol": 619.7, "entropy_at_298_K_J_per_mol_K": 582, "strongest_harmonic_infrared_bands_[cm⁻¹,km/mol]": [[1447, 337], [1500, 149], [1575, 727], [1628, 1066], [2053, 773]], "atoms_Å": "Ru 0.000 0.000 0.000; C -1.669 -3.936 -0.327; C -1.585 -2.440 -0.345; O -0.464 -1.972 0.018; C -2.705 -1.698 -0.730; C -2.829 -0.306 -0.697; C -4.151 0.318 -1.028; O -1.918 0.520 -0.393; H -0.934 -4.342 -1.025; H -2.659 -4.300 -0.592; H -1.400 -4.299 0.667; H -3.584 -2.258 -1.017; H -4.918 -0.422 -1.244; H -4.027 0.976 -1.891; H -4.471 0.943 -0.193; C 3.973 -0.330 1.578; C 2.699 0.298 1.100; O 1.793 -0.529 0.780; C 2.599 1.691 1.058; C 1.455 2.431 0.746; C 1.492 3.924 0.873; O 0.340 1.963 0.366; H 4.708 0.408 1.893; H 3.753 -1.003 2.408; H 4.392 -0.939 0.775; H 3.472 2.251 1.362; H 2.450 4.286 1.240; H 1.285 4.369 -0.103; H 0.697 4.247 1.547; C 0.542 0.038 -1.678; O 0.896 0.062 -2.774"}}, {"species": "CO", "name": "carbon monoxide", "formula": "CO", "smiles": "[C-]#[O+]", "spin": "singlet"}], "run_times": ["search over shapes, conformers and spins, with the learned potential OrbMol-v2, 3 runs (2 to 33 atoms): 11 to 812 s each on 4 vCPUs (AMD EPYC, Intel Xeon).", "PBE0-D3(BJ) relaxations and vibrations, in the DFT code, 2 runs (31 to 33 atoms): 952 to 1,153 s each on 16 vCPUs (AMD EPYC).", "single points in four functionals, with PBE0's charges and bond orders, in the DFT code, 2 runs (31 to 33 atoms): 260 to 332 s each on 16 vCPUs (AMD EPYC).", "PBE0-D3(BJ) relaxations and vibrations, in the DFT code (2 atoms): 6 s on 4 vCPUs (AMD EPYC).", "single points in four functionals, with PBE0's charges and bond orders, in the DFT code (2 atoms): 9 s on 4 vCPUs (AMD EPYC).", "PBE0 single points without and with spin–orbit coupling, in the DFT code, 2 runs (31 to 33 atoms): 21 to 24 s each on 16 vCPUs (AMD EPYC).", "CCSD(T) in a triple-zeta basis, and MP2 in a quadruple-zeta one, in the DFT code, 2 runs (31 to 33 atoms): 104 to 200 s each on one H200.", "PBE0 single points without and with spin–orbit coupling, in the DFT code (2 atoms): 3 s on 4 vCPUs (AMD EPYC).", "CCSD(T) in a triple-zeta basis, and MP2 in a quadruple-zeta one, in the DFT code (2 atoms): 3 s on 4 vCPUs (AMD EPYC).", "PBE0-D3(BJ) single points of the two unrelaxed fragments, in the DFT code (31 atoms): 39 s on 16 vCPUs (AMD EPYC)."]}